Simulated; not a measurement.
{"formula": "NdRh3B", "space_group": "Pm-3m", "property": "a calculation that gave no result", "of": {"calculation": "the phonons' Boltzmann equation", "settings": {"functional": "r2SCAN", "temperature": 300, "grain": 100}}, "method": {"name": "the phonons' Boltzmann equation, for the crystal as relaxed in r²SCAN", "program": "our DFT code"}, "notes": ["The remaining notes are on the crystal's structure and ground state.", "Nd is calculated as trivalent, with its 4f electrons held in the core, so their moment and levels are left out. Its PAW file is pslibrary's, regenerated with an added f projector that was set by agreement with VASP."], "caution": "The crystal's structure or ground state is in some doubt; see the notes after the results.", "structure": {"cell": {"a": 4.23}, "sites": [["Nd", "1a", 0, 0, 0], ["Rh", "3c", 0, 0.5, 0.5], ["B", "1b", 0.5, 0.5, 0.5]], "relaxed_in": "r²SCAN", "starting_structure": "a measured one from the Crystallography Open Database"}, "ground_state": {"method": "r²SCAN", "program": "our DFT code", "energy_above_hull_meV_per_atom": 0, "magnetic_order_without_4f_moments": "ferromagnetic", "kind_of_order_is_decided_in_this_method": false}, "notes_on_the_results": {"notes": ["The conductivity isn't settled, since in 2 of the first 2 pairs of displaced supercells the electrons settled with other magnetic moments than the crystal's at rest. The supercells have other k-points and another smearing than the ground state, which can change a metal's moments too.", "The remaining notes are on the crystal's structure and ground state.", "The magnetic order is undecided, since the lowest states are too close to rank with confidence. DFT often gives a metal weak moments, outside its 4f shells, that the real one lacks, so this one's may not be real."]}, "run_times": {"this_calculation": ["Drawing of randomly displaced supercells: 1 s on 4 vCPUs (AMD EPYC).", "Our DFT code, r²SCAN single point, 4 runs (30 atoms, spin-polarised): from 1.8 min to 3.4 min (both of those: 36 k-points) on 16 vCPUs, summing to 11 min.", "Together these used 3.0 vCPU-hours."]}}